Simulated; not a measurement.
{"formula": "VF3·3H2O", "space_group": "R3m", "property": "magnetic ground state among collinear orders", "method": {"name": "r²SCAN+U+rVV10 (U = 1 eV on V)", "program": "dft", "known_error": "On oxides and halides with a U in our tests, it told rightly whether a magnet has a net moment or is an antiferromagnet in 158 of 184, missed measured ordered moments by 0.3 μB on average, and gave an order to 10 of 11 that really have none. Its competing phases and elements may have used any of our builds. Put on one zero, their energies agreed within 0.13 meV per atom in nine of ten, but about one magnetic run in fifty ended in another state."}, "notes": ["The moments are spins alone, and a site's is that within a sphere whose radius is about 0.4 of its atom's shortest bond.", "In our tests on oxides, the gap in r²SCAN with a U missed measured ones by 0.5 eV on average, and was about as often too wide as too narrow."], "caution": "Some of these results are doubtful; see the notes after them.", "structure": {"cell": {"a": 7.259, "c": 7.666}, "sites": [["V", "3a", 0, 0, 0], ["O", "9b", 0.1308, 0.8692, 0.1509], ["H", "18c", 0.0618, 0.3476, 0.1691], ["F", "9b", 0.2053, 0.7947, 0.5272]], "relaxed_in": "r²SCAN+U+rVV10 (U = 1 eV on V)", "starting_structure": "a calculated one from the Materials Project"}, "values": {"magnetic_order": "antiferromagnetic", "kind_of_order_is_decided_in_this_method": false, "net_moment_μB_per_formula_unit": 0.0, "site_moments_μB": {"V": [1.53, -1.53]}, "list_of_orders": [{"order": "the ground state's order (spins opposed in all of the V–V pairs at 4.91 Å)", "energy_meV_per_magnetic_atom": -0.4}, {"order": "spins opposed in 2/3 of the V–V pairs at 4.91 Å", "energy_meV_per_magnetic_atom": -0.2}, {"order": "spins opposed in half of the V–V pairs at 4.91 Å", "energy_meV_per_magnetic_atom": -0.2}, {"order": "spins opposed in 1/3 of the V–V pairs at 4.91 Å", "energy_meV_per_magnetic_atom": -0.1}, {"order": "parallel spins", "energy_meV_per_magnetic_atom": 0}]}, "ground_state": {"method": "r²SCAN+U+rVV10", "program": "dft", "energy_above_hull_meV_per_atom": 0}, "notes_on_the_results": {"notes": ["By their coarse meshes of k-points, the list's energies can be several meV off.", "The lowest orders that were compared lie within 1 meV per magnetic atom of each other, so in this method the crystal would order only below about 10 K, if at all, unless other pairs of spins couple more strongly.", "The magnetic order is undecided, since the lowest states are too close to rank with confidence. One of them has a net moment of 2.0 μB per formula unit, and the values are for another. Spins are opposed in all of the V–V pairs at 4.91 Å and in none at 6.61 Å. The spins form alternating (001) layers, 2.6 Å apart.", "This is the lowest state found from ten collinear starts. The list's distances and energies, per V, are from rougher runs with fewer k-points, on the structure relaxed from parallel spins. With the full k-points, and relaxed only where that promised a gain, this state lies 0.4 meV per V below parallel spins. Relaxing this order promised next to no gain, so its structure is the one to which the parallel start relaxed. The gap depends on the order: in r²SCAN+U+rVV10 and on the same k-points, another state, with a net moment of 2.0 μB per formula unit, has a gap that is 0.16 eV narrower. The list leaves out the state without moments, which lies at +2188.", "The electrons with a U may settle in several states, and this is the lowest that a search found in this cell."]}}